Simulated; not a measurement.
{"formula": "HfMn2", "space_group": "P6_3/mmc", "property": "relaxed structure and ground state", "method": {"name": "vdW-DF-cx", "program": "VASP 6.6.1", "in_general": "The crystal is relaxed with density functional theory in VASP, a plane-wave PAW code, using vdW-DF-cx, a nonlocal van der Waals functional, with spin. DFT starts from a learned potential's guess (PET-MAD or PET-OMat) where that lies near the starting structure, and from the starting structure too where the guess goes far. A few collinear magnetic orders are tried wherever a moment survives, and the relaxation keeps the starting symmetry unless such an order lowers it. All this is at 0 K, for perfectly ordered crystals, without zero-point energy, spin–orbit coupling or a Hubbard U. VASP gives the energies, forces and stresses, and our own optimiser moves the atoms and the cell, with the stress corrected for the finite cutoff.", "caveats": ["This functional's exchange is a GGA's, which makes a magnetic insulator's gap far too narrow, or closes it. In our test rev-vdW-DF2 gave NiCl₂ 1.0 eV, where HSE06 gave 4.2."]}, "notes": ["This functional's exchange is a GGA's, which makes a magnetic insulator's gap far too narrow, or closes it. In our test rev-vdW-DF2 gave NiCl₂ 1.0 eV, where HSE06 gave 4.2."], "structure": {"cell": {"a": 4.836, "c": 8.046}, "sites": [["Hf", "4f", "1/3", "2/3", 0.0634], ["Mn", "2a", 0, 0, 0], ["Mn", "6h", 0.8292, 0.6584, 0.25]], "relaxed_in": "vdW-DF-cx", "starting_structure": "a measured one from the Crystallography Open Database", "before_relaxation": {"space_group": "P6_3/mmc", "cell": {"a": 4.995, "c": 8.213}, "sites": [["Hf", "4f", "1/3", "2/3", 0.063], ["Mn", "2a", 0, 0, 0], ["Mn", "6h", 0.833, 0.666, 0.25]]}}, "values": {"volume_Å3_per_atom": 13.58, "density_g_per_cm3": 11.75, "formation_energy_eV_per_atom": -0.301, "band_gap_eV": 0.0, "magnetic_order": "ferromagnetic", "net_spin_moment_μB_per_formula_unit": 0.98, "largest_atomic_spin_moment_μB": 0.88}, "measured": ["Measured at an unlisted temperature: a = 4.995 Å and c = 8.213 Å (Wernick and Haszko, Journal of Physics and Chemistry of Solids 18, 207, 1961; COD 1523075). The relaxed volume is 8.2% smaller. In the measured cell, the relaxed fractional coordinates put every atom within 0.04 Å of its measured place."], "notes_on_the_results": {"notes": ["Relaxed HfMn₂: space group P6_3/mmc, 12 atoms in the primitive cell, 13.58 Å³ per atom, 11.75 g/cm³", "Neighbours: Hf has 12 Mn (3 at 2.84, 6 at 2.85 and 3 at 2.87 Å) and 4 Hf (3 at 2.97 and 1 at 3.00 Å). Mn1 has 6 Mn at 2.47 Å and 6 Hf at 2.84 Å [icosahedron]. Mn2 has 6 Mn (2 at 2.36, 2 at 2.47 and 2 at 2.48 Å) and 6 Hf (4 at 2.85 and 2 at 2.87 Å) [icosahedron].", "Formation energy: −0.301 eV per atom, from hcp Hf (space group P6_3/mmc) and antiferromagnetic fcc Mn (space group Fm-3m, not its usual form).", "Magnetism: ferromagnetic, with a net moment of 0.98 μB per formula unit (μ₀M = 0.279 T). The moments within atomic spheres, whose radii are about 0.4 of each atom's shortest bond and so grow with it, are Hf −0.07, Mn1 0.88, Mn2 0.42 μB. DFT often gives a metal weak moments that the real one lacks, so these may not be real.", "This is the lowest state found from 30 collinear starts. On the structure relaxed from parallel spins, rougher runs with fewer k-points give the states these energies in meV per magnetic atom: parallel (0.3 to 0.7 μB on Mn), −5.3; parallel (0.3 to 0.6 μB on Mn), −4.2; parallel (0.4 μB on only 1/4 of the Mn), −0.5; no moments, 0. With each relaxed and with the full k-points, the best other state lies 4.7 meV per magnetic atom higher. The atoms that count as magnetic here are 1/4 of the Mn.", "Band gap (vdW-DF-cx): none, so it is a metal. The density of states at the Fermi level, averaged over about 0.1 eV, is 1.30 per eV per atom. Its spin polarisation is 24%, in favour of the majority spin."]}, "run_times": {"this_calculation": ["VASP, vdW-DF-cx single point, 35 runs (12 atoms): from 1.7 min (320 k-points) to 59 min (196 k-points, spin-polarised, light settings) on 16 vCPUs, summing to 6.4 h.", "VASP, vdW-DF-cx single point, 4 runs (24 atoms, 96 k-points, spin-polarised, light settings): 21 to 29 min each on 32 vCPUs, summing to 99 min.", "The learned potential PET-OMat, finite-difference Hessian to precondition DFT's relaxation, 8 runs: from 7 s (12 atoms) to 13 s (24 atoms) on 4 vCPUs, summing to 79 s.", "VASP, vdW-DF-cx relaxation, 6 runs (12 atoms): from 9.2 min (320 k-points, 4 steps) to 50 min (144 k-points, spin-polarised, 8 steps) on 16 vCPUs (AMD EPYC), summing to 2.5 h.", "VASP, vdW-DF-cx relaxation, 2 runs (24 atoms, 54 k-points, spin-polarised): 2.2 h (11 steps) and 2.3 h (9 steps) on 32 vCPUs (AMD EPYC).", "VASP, vdW-DF-cx single point with band energies (12 atoms, 320 k-points, bands at 88 k-points, spin-polarised): 12 min on 16 vCPUs (AMD EPYC).", "Together these used 344 vCPU-hours."]}}